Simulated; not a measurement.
{"formula": "BaIn2Te2S2", "space_group": "Cccm", "property": "lattice thermal conductivity", "of": {"temperature_K": 300}, "method": {"name": "the phonons' Boltzmann equation with three-phonon, four-phonon and isotope scattering, and wave-like tunnelling between branches, on forces from r²SCAN+rVV10", "program": "The DFT code, phono3py 4.13 and FourPhonon 1.3, with our own scripts for the force constants", "known_error": "In our test of r²SCAN near 300 K on 44 crystals that are bonded in three dimensions, it lay typically 13% above single crystals' measured values and 50% above polycrystals', and one in ten was off by a factor of 2."}, "notes": ["Te and S are ordered here on sites with like surroundings, over which a real sample may mix them at random. The conductivity is the ordered model's. Scattering by disorder is left out, so the disordered alloy's may be several times lower, above all where it mixes unlike masses.", "The conductivity is a mean over directions, for the perfect lattice as it is at 0 K, whether or not that survives to this temperature.", "The force constants were fitted to the forces in 100 randomly displaced supercells, with Born charges found by perturbation theory with r²SCAN.", "The strongest bonds set the cubic forces' share, which says little of a loosely held atom.", "The carriers' medians are weighted by the heat that each mode carries, and that of the free path needn't be the product of the other two. These medians follow whichever modes still carry the heat, so more scattering can raise them.", "The carriers' speed along a direction is only its part that way, and the figures that name no direction are of the mean.", "Branches are counted from the lowest at each wavevector.", "The phonons' mesh has 450 wavevectors, and a listed mode's share of the heat is that of all its equivalent wavevectors together. The modes nearest Γ also stand for the longer waves that the mesh misses, so their shares, and those of the lowest frequencies, depend on the mesh.", "Tunnelling between branches is in the conductivity, and is left out of the shares of the heat and of the medians.", "Wavevectors q are in the reciprocal axes of the conventional cell.", "The values leave out spin–orbit coupling.", "The remaining notes are on the crystal's structure and ground state.", "The gap in r²SCAN+rVV10 is typically 20 to 30% too narrow, by our tests."], "structure": {"cell": {"a": 6.949, "b": 11.672, "c": 11.505}, "sites": [["Ba", "4a", 0, 0, 0.25], ["In", "8l", 0.015, 0.2716, 0], ["Te", "8k", 0.25, 0.25, 0.3182], ["S", "8l", 0.2159, 0.0892, 0]], "relaxed_in": "r²SCAN+rVV10", "starting_structure": "a calculated one, made by putting other elements into a structure from the Materials Project or the Crystallography Open Database and relaxing it with the learned potential PET-OMat"}, "values": {"conductivity_W_per_m_K": 1.4, "conductivity_by_axis_W_per_m_K": {"a": 2.1, "b": 1.1, "c": 0.99}, "isotopically_pure_conductivity_W_per_m_K": 1.4, "conductivity_in_100_nm_grains_W_per_m_K": 1.1, "conductivity_by_axis_within_one_100_nm_grain_W_per_m_K": {"a": 1.6, "b": 0.86, "c": 0.72}, "frequency_below_which_heat_is_carried_in_100_nm_grains_cm-1": {"50%": 39, "90%": 120}, "percent_of_heat_by_the_lowest_three_branches_in_100_nm_grains": 45, "lattice_thermal_diffusivity_mm2_per_s": 1.2, "isochoric_heat_capacity_MJ_per_m3_K": 1.19, "heat_carriers": {"median_free_path_nm": 23, "median_speed_km_per_s": 1.6, "median_lifetime_ps": 14, "percent_of_heat_capacity_that_carries_half_the_heat": 1.3}, "heat_carriers_along_the_best_direction": {"median_speed_km_per_s": 1.4, "median_lifetime_ps": 12, "percent_of_heat_capacity_that_carries_half_the_heat": 0.97}, "heat_carriers_along_the_worst_direction": {"median_speed_km_per_s": 1.2, "median_lifetime_ps": 16, "percent_of_heat_capacity_that_carries_half_the_heat": 0.45}, "frequency_below_which_heat_is_carried_cm-1": {"50%": 31, "90%": 99}, "percent_of_heat_by_frequency_cm-1": {"0 to 20": 25, "20 to 40": 35, "40 to 60": 18, "60 to 80": 6, "80 to 100": 6, "100 to 120": 2, "120 to 140": 0, "140 to 160": 1, "160 to 180": 2, "over 180": 3}, "percent_of_heat_by_branch": {"1": 17, "2": 22, "3": 17, "4": 2, "5": 3, "6": 2, "7 to 42": 36}, "modes_that_carry_the_most_heat": [{"branch": 3, "at": "q = (1/9, 0, 0)", "equivalent_wavevectors": 2, "frequency_cm-1": 21, "speed_km_per_s": 3.8, "lifetime_ps": 53, "percent_of_heat": 4.0}, {"branch": 3, "at": "q = (0, 1/5, 0)", "equivalent_wavevectors": 2, "frequency_cm-1": 17, "speed_km_per_s": 2.8, "lifetime_ps": 69, "percent_of_heat": 3.2}, {"branch": 2, "at": "q = (1/9, 0, 1/5)", "equivalent_wavevectors": 4, "frequency_cm-1": 16, "speed_km_per_s": 1.9, "lifetime_ps": 61, "percent_of_heat": 2.1}, {"branch": 3, "at": "q = (1/9, 1/5, 0)", "equivalent_wavevectors": 4, "frequency_cm-1": 25, "speed_km_per_s": 3.3, "lifetime_ps": 20, "percent_of_heat": 2.1}, {"branch": 3, "at": "q = (0, 0, 1/5)", "equivalent_wavevectors": 2, "frequency_cm-1": 18, "speed_km_per_s": 3.0, "lifetime_ps": 40, "percent_of_heat": 2.0}, {"branch": 2, "at": "q = (1/9, 1/5, 0)", "equivalent_wavevectors": 4, "frequency_cm-1": 15, "speed_km_per_s": 1.8, "lifetime_ps": 67, "percent_of_heat": 2.0}, {"branch": 2, "at": "q = (0, 0, 1/5)", "equivalent_wavevectors": 2, "frequency_cm-1": 11, "speed_km_per_s": 1.9, "lifetime_ps": 82, "percent_of_heat": 1.7}, {"branch": 7, "at": "q = (2/9, 1/5, 1/5)", "equivalent_wavevectors": 8, "frequency_cm-1": 45, "speed_km_per_s": 2.9, "lifetime_ps": 14, "percent_of_heat": 1.7}], "heat_capacity_weighted_anharmonic_linewidth_percent_of_frequency": 2.8, "cubic_forces_at_classical_thermal_displacements_percent_of_harmonic": 20, "four_phonon_percent_of_heat_carrying_phonons_scattering": 13, "tunnelling_percent_of_conductivity": 7}, "ground_state": {"method": "r²SCAN+rVV10", "program": "dft", "energy_above_hull_meV_per_atom": 46, "magnetic_order": "none"}, "notes_on_the_results": {"notes": ["The conductivity would be 15% higher without four-phonon scattering, and 1% lower in the relaxation-time approximation.", "Our own correction for the longest sound waves, which phono3py's mesh samples poorly, gives 12% of the conductivity.", "The grains' walls are taken to scatter every phonon. The conductivity in grains includes 0.10 W/(m K) of tunnelling, which was calculated again with the walls' scattering added to the modes' widths. The values by axis within one grain include tunnelling.", "Tunnelling isn't calculated again for the mean values without four-phonon scattering and with one isotope of each element, but is held at 0.10 W/(m K).", "By the fitted force constants, the lowest optical mode at Γ is 27 cm⁻¹, with 49% of its kinetic energy on Te and 43% on Ba; and the lowest mode of the waves that double the cell, at q = (1/2, 1/2, 0), is 19 cm⁻¹, with 40% of its kinetic energy on Te, 34% on Ba and 20% on In. Under 40 cm⁻¹ the fit can be off by tens of cm⁻¹, and can hide a weak instability. A mode can be low because its atoms are heavy, so these shares needn't show which atom is held most loosely.", "A separate calculation of its harmonic spectrum, by frozen waves, found no imaginary mode at its own wavevectors."]}, "run_times": {"this_property": ["Drawing of randomly displaced supercells: 2 s on 4 vCPUs (AMD EPYC).", "r²SCAN+rVV10 single point, 104 runs: from 10 s (42 atoms, 6 k-points) to 35 s (70 atoms, 2×2×2 k-mesh) on 16 vCPUs, summing to 31 min.", "r²SCAN DFPT permittivity and Born charges with their ground state (14 atoms, 32 k-points, further k-points of its own for the field's response): 57 s on 16 vCPUs (AMD EPYC).", "phono3py and FourPhonon, phonon Boltzmann transport with three-phonon scattering and randomly sampled four-phonon processes, after a fit of force constants to given forces (14 atoms, 450 three-phonon q-points): 2.5 min on 16 vCPUs (AMD EPYC).", "Together these used 9.3 vCPU-hours."]}}